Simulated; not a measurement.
{"formula": "AgPdRhF6", "space_group": "P4_2nm", "property": "band gap", "method": {"name": "HSE06, without phonons or spin–orbit coupling", "program": "dft", "known_error": "In our one test on a magnet of a 4d or 5d metal HSE06's gap was about 2 eV wider than the measured one, and in 44 magnetic insulators of 3d metals it missed by 0.7 eV on average."}, "notes": ["Whether the gap is direct is judged in the zone of the magnetic cell, which is twice as large as the crystal's primitive cell and folds its bands.", "The remaining notes are on the crystal's structure and ground state.", "r²SCAN can choose the wrong magnetic order, or give one to a crystal that really has none."], "structure": {"cell": {"a": 5.005, "c": 10.162}, "sites": [["Ag", "2a", 0, 0, 0], ["Pd", "2a", 0, 0, 0.3292], ["Rh", "2a", 0, 0, 0.6656], ["F", "4c", 0.1763, 0.1763, 0.5123], ["F", "4c", 0.1914, 0.1914, 0.8109], ["F", "4c", 0.2184, 0.2184, 0.1719]], "relaxed_in": "r²SCAN", "starting_structure": "a calculated one from the Alexandria database"}, "values": {"band_gap_eV": 1.99, "gap_type": "direct", "least_direct_gap_eV": 1.99}, "ground_state": {"method": "r²SCAN", "program": "dft", "energy_above_hull_meV_per_atom": 41, "band_gap_eV": 0.64, "magnetic_order": "antiferromagnetic"}, "run_times": {"this_property": ["HSE06 single point with band energies (36 atoms, 12 k-points, bands at 7 k-points, spin-polarised): 76 s on 32 vCPUs (AMD EPYC)."]}}